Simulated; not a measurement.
{"formula": "Rb2AgAu3I8", "space_group": "C2/c", "property": "band gap under pressure", "method": {"name": "r²SCAN+rVV10, from cells of slightly less and more volume with the shape and atoms relaxed, at 0 K", "program": "dft", "known_error": "In our tests of r²SCAN on nine mostly stiff crystals without moments, the gap's dE/d ln V was on average 1.0 eV from the measured one and its dE/dP 7 meV per GPa, though a soft crystal's error per GPa can be many times that."}, "notes": ["The slopes leave out spin–orbit coupling, which can change them.", "The remaining notes are on the crystal's structure and ground state.", "r²SCAN+rVV10 puts Cu's and Ag's filled d levels too high, so such a compound's gap is typically 1 to 2 eV too narrow, and can close."], "caution": "Some of these results are doubtful; see the notes after them.", "structure": {"cell": {"a": 13.235, "b": 7.531, "c": 20.79, "beta": 102.23}, "sites": [["Rb", "8f", 0.2063, 0.4729, 0.0932], ["Ag", "4e", 0, 0.9726, 0.25], ["Au", "4a", 0, 0, 0], ["Au", "8f", 0.0959, 0.4984, 0.3015], ["I", "8f", 0.0292, 0.2257, 0.3563], ["I", "8f", 0.049, 0.2805, 0.9342], ["I", "8f", 0.1774, 0.2399, 0.7486], ["I", "8f", 0.196, 0.0322, 0.5654]], "relaxed_in": "r²SCAN+rVV10", "starting_structure": "a measured one from the Crystallography Open Database"}, "values": {"gap_slope_with_pressure_meV_per_GPa": -94.3, "gap_slope_with_log_volume_eV": 1.54, "least_direct_gap_slope_with_log_volume_eV": null, "hydrostatic_bulk_modulus_GPa": 16.3}, "ground_state": {"method": "r²SCAN+rVV10", "program": "dft", "energy_above_hull_meV_per_atom": 0, "band_gap_eV": 0.77, "band_gap_with_spin_orbit_eV": 0.72, "magnetic_order": "none"}, "notes_on_the_results": {"notes": ["With 2% less and more volume (steps of 0.02 in ln V), and the shape and atoms relaxed, the pressure changes by +0.35 and −0.31 GPa, which is a bulk modulus of 16.3 GPa. Each 1% of volume changes a by 0.36%, b by 0.24% and c by 0.40%, and the angles too.", "The r²SCAN+rVV10 gap changes by −35 meV when squeezed and by +27 meV when stretched, so dE/d ln V is 1.54 eV and dE/dP is −94.3 meV per GPa.", "The least direct gap changes by −35 meV when squeezed and by +27 meV when stretched. Those make no single slope. The squeezed side alone gives a dE/d ln V of 1.77 eV and the stretched side 1.36, and neither counts as a result."]}, "run_times": {"this_property": ["r²SCAN+rVV10 relaxation in a fixed cell, 7 runs (28 atoms, 50 k-points): from 75 s (3 steps) to 2.9 min (5 steps) on 16 vCPUs (Intel Xeon), summing to 14 min.", "r²SCAN+rVV10 single point with band energies, 3 runs (28 atoms, bands at 27 k-points): from 48 s (30 k-points) to 85 s (24 k-points) on 16 vCPUs (Intel Xeon), summing to 3.5 min.", "Together these used 4.6 vCPU-hours."]}}